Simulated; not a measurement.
{"formula": "Zr3Pd4Zn4", "space_group": "Immm", "property": "electric field gradients and quadrupole couplings", "method": {"name": "r²SCAN", "program": "our DFT code", "known_error": "In our tests on 74 crystals, 83 quadrupole couplings of various elements lay typically 10% from the measured ones, and within 25% four times in five, though small ones can be far off."}, "notes": ["The gradients are for atoms at rest. Vzz is the tensor's principal value of largest size. A coupling is the size of eQVzz/h, for the isotope's tabulated quadrupole moment Q (Stone, IAEA, INDC(NDS)-0833, 2021). A site's number counts its element's sites in the structure's order."], "caution": "Some of these results are doubtful; see the notes after them.", "values": {"sites": {"Zr1": {"Vzz_1e21_V_per_m2": 5.84, "asymmetry": 1.0, "isotope": "91Zr", "quadrupole_coupling_size_MHz": 24.8, "highest_NQR_line_MHz": 6.58}, "Zr2": {"Vzz_1e21_V_per_m2": 3.07, "asymmetry": 0.66, "isotope": "91Zr", "quadrupole_coupling_size_MHz": 13.0, "highest_NQR_line_MHz": 3.65}, "Pd1": {"Vzz_1e21_V_per_m2": 4.29, "asymmetry": 0.07, "isotope": "105Pd", "quadrupole_coupling_size_MHz": 68.5, "highest_NQR_line_MHz": 20.5}, "Pd2": {"Vzz_1e21_V_per_m2": -4.59, "asymmetry": 0.47, "isotope": "105Pd", "quadrupole_coupling_size_MHz": 73.3, "highest_NQR_line_MHz": 21.2}, "Zn1": {"Vzz_1e21_V_per_m2": 4.95, "asymmetry": 0.69, "Vzz_axis": "along a (towards a neighbouring Zn)", "isotope": "67Zn", "quadrupole_coupling_size_MHz": 14.6, "highest_NQR_line_MHz": 4.06}, "Zn2": {"Vzz_1e21_V_per_m2": 9.05, "asymmetry": 0.1, "Vzz_axis": "along a", "isotope": "67Zn", "quadrupole_coupling_size_MHz": 26.7, "highest_NQR_line_MHz": 7.99}}}, "structure": {"cell": {"a": 2.893, "b": 4.404, "c": 28.269}, "sites": [["Zr", "2a", 0, 0, 0], ["Zr", "4j", 0.5, 0, 0.36], ["Pd", "4i", 0, 0, 0.4514], ["Pd", "4j", 0.5, 0, 0.1847], ["Zn", "4i", 0, 0, 0.2634], ["Zn", "4j", 0.5, 0, 0.0931]], "relaxed_in": "r²SCAN", "starting_structure": "a calculated one from the Alexandria database"}, "ground_state": {"method": "r²SCAN", "program": "our DFT code", "energy_above_hull_meV_per_atom": 85, "magnetic_order": "none"}, "notes_on_the_results": {"notes": ["The gradient at Pd1 and Pd2 is what is left of large parts that cancel. In our repeats of gradients over 0.3 × 10²¹ V/m² that passed our other checks, our DFT code's and VASP's sizes differed by over a quarter at 3 of 36 sites of Pd and 12 of 55 of Pt.", "At Zr1, Zr2, Pd1 and Pd2, a coarser mesh of k-points may change the gradient by up to a quarter, or by 0.04 × 10²¹ V/m² where it is small.", "Where the asymmetry is near 1, Vzz's sign and axis say little."]}, "run_times": {"this_property": ["Our DFT code, r²SCAN single point with electric field gradients (11 atoms, 1,152 k-points): 26 s on 16 vCPUs (AMD EPYC).", "Our DFT code, r²SCAN single point with electric field gradients (11 atoms, 480 k-points): 30 s on 4 vCPUs (AMD EPYC).", "Together these used 8.9 vCPU-minutes."]}}